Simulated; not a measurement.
{"formula": "V2Rh3Pt3", "space_group": "P-6m2", "property": "magnetic ground state among collinear orders", "method": {"name": "r²SCAN", "program": "dft", "known_error": "On metals of V to Ni other than oxides and halides in our tests, it told rightly whether a magnet has a net moment or is an antiferromagnet in 82 of 96, made strong magnets' net moments 14% too large on average, and gave moments to 13 of 22 that have no magnetic order. Its competing phases and elements may have used any of our builds. Put on one zero, their energies agreed within 0.13 meV per atom in nine of ten, but about one magnetic run in fifty ended in another state."}, "notes": ["The moments are spins alone, and a site's is that within a sphere whose radius is about 0.4 of its atom's shortest bond.", "A label such as V1 counts that element's sites, in the structure's order.", "The values with spin–orbit coupling rest on a further run, with no atom moved and the spins started along c. All the others leave it out.", "The polarisation is averaged over about 0.1 eV.", "Moments that are too large can reverse the polarisation's sign, as they do in iron.", "In our tests r²SCAN made most magnetic metals' net moments too large, a few by over half. A weak moment can be several times too large, and even a large one may not be real."], "caution": "Some of these results are doubtful; see the notes after them.", "values": {"magnetic_order": "ferrimagnetic", "kind_of_order_is_decided_in_this_method": false, "net_moment_μB_per_formula_unit": 0.15, "magnetisation_T": 0.015, "site_moments_μB": {"V1": 0.7, "V2": 0.32, "Rh": -0.23, "Pt": -0.09}, "spin_polarisation_at_fermi_level_percent": 16, "with_spin_orbit": {"sizes_of_spin_moments_μB": {"V": {"from": 0.28, "to": 0.72}, "Rh": 0.21}, "net_spin_moment_μB_per_formula_unit": 0.22}, "without_it_on_the_same_k_points": {"sizes_of_spin_moments_μB": {"V": {"from": 0.29, "to": 0.76}, "Rh": 0.22}, "net_spin_moment_μB_per_formula_unit": 0.21}, "list_of_orders": [{"order": "the ground state's order (spins opposed in all of the Rh–V2 pairs at 2.67 Å, none of the V1–V1 pairs at 4.34 Å and none at 5.46 Å)", "energy_meV_per_magnetic_atom": 0}, {"order": "spins opposed in all of the V1–V1 pairs at 4.34 Å and none at 5.46 Å (0.9 μB on only half of the V and 0.1 μB on Rh)", "energy_meV_per_magnetic_atom": 2.5}, {"order": "spins opposed in none of the V1–V1 pairs at 4.34 Å and 2/3 at 5.46 Å (0.3 μB on only half of the V and no moment on Rh)", "energy_meV_per_magnetic_atom": 16.3}]}, "structure": {"cell": {"a": 5.464, "c": 4.342}, "sites": [["V", "1a", 0, 0, 0], ["V", "1d", "1/3", "2/3", 0.5], ["Rh", "3j", 0.4975, 0.5025, 0], ["Pt", "3k", 0.8342, 0.1658, 0.5]], "relaxed_in": "r²SCAN", "starting_structure": "a calculated one from the Open Quantum Materials Database"}, "ground_state": {"method": "r²SCAN", "program": "dft", "energy_above_hull_meV_per_atom": 18}, "notes_on_the_results": {"notes": ["By their coarse meshes of k-points, the list's energies can be several meV off.", "Another structure of this formula, one from OQMD in space group Pm, lies 17 meV per atom below the crystal.", "The magnetic order is undecided, since the lowest states are too close to rank with confidence. The values are for one of them. The sites' moments are largely cancelled by an opposed spin that is spread over the other atoms and between them.", "No state is clearly lower than this one, of those found from 12 collinear starts. The list's distances and energies, per magnetic atom, are from rougher runs with fewer k-points, on the structure relaxed from parallel spins. With the full k-points, and relaxed only where that promised a gain, the best other state (spins opposed in all of the V1–V1 pairs at 4.34 Å and none at 5.46 Å) lies 1.1 meV per magnetic atom lower. That is so slight that the state that parallel spins led to is shown by convention. The list leaves out the state without moments, which lies at +19.6. The atoms that count as magnetic here are half of the V."]}}